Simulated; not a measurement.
{"formula": "LiAsSe2", "space_group": "Cc", "property": "refractive index and optical absorption", "method": {"name": "r²SCAN by independent particles, moved to HSE06's gap, without excitons, local fields, phonons or spin–orbit coupling", "program": "dft", "known_error": "In our tests on 54 crystals with direct gaps over 1.2 eV, it missed the refractive index measured below the gap by 3% on average, while Abbe numbers were about a quarter too high, and absorption near the edge was often only half the measured."}, "notes": ["The onsets share the error of HSE06's gap. In our tests on 150 semiconductors to which it gave 1 to 4 eV, HSE06 missed the measured gap by 0.3 eV on average, and was up to about 1 eV too narrow in ionic ones.", "Coordinates of k are in the reciprocal axes of the conventional cell."], "caution": "The crystal's structure or ground state is in some doubt; see the notes after the results.", "structure": {"cell": {"a": 12.48, "b": 5.612, "c": 5.637, "beta": 112.72}, "sites": [["Li", "4a", 0, 0.2323, 0], ["As", "4a", 0.2155, 0.283, 0.6711], ["Se", "4a", 0.0136, 0.2634, 0.5193], ["Se", "4a", 0.2574, 0.2869, 0.2768]], "relaxed_in": "r²SCAN", "starting_structure": "a measured one from the Crystallography Open Database"}, "values": {"refractive_index_at_long_wavelengths": 3.12, "electronic_permittivity": 9.72, "refractive_index_at_589_nm": 3.36, "refractive_index_at_589_nm_by_polarisation": {"along b": 3.16, "at 44° from a": 3.16, "at 21° from c": 3.79}, "birefringence_at_long_wavelengths": 0.46, "birefringence_at_589_nm": 0.629, "abbe_number": null, "onset_of_direct_absorption_at_1_per_μm_eV": 1.38, "onset_above_band_gap_eV": 0.09, "onset_of_direct_absorption_at_10_per_μm_eV": 1.74, "direct_absorption_at_589_nm_per_μm": 19, "efficiency_of_an_ideal_solar_cell_0.5_μm_thick_by_direct_absorption_percent": 30.0}, "measured": ["The measured optical gap is 1.06 eV, at an unstated temperature, taken here to be of the form with space group Cc (Oxley et al., Journal of the American Chemical Society, 2022).", "A measured optical gap includes the effect of vibrations, which usually narrow it, by as much as 1 eV in the widest gaps. The exciton's binding lowers it too, and only some calculations include that. It can lie above a calculated one where the gap is indirect or forbidden, or where it is read from a Tauc plot, which depends on the kind of transition that is assumed."], "ground_state": {"method": "r²SCAN", "program": "dft", "energy_above_hull_meV_per_atom": 0, "magnetic_order": "none"}, "notes_on_the_results": {"notes": ["Every transition is moved up by 0.33 eV, which makes the least direct gap 1.36 eV, as in HSE06. The band gap in HSE06 is 1.28 eV, and without phonons nothing is absorbed between the two.", "The transition across r²SCAN's least direct gap, at a point near k = (0.07, 0.52, −0.02), is weak: its Kane energy 2|p|²/m is 0.60 eV, as a mean over polarisations. The first transition at that point whose mean Kane energy is 1 eV or more lies 0.76 eV higher.", "Some polarisation reaches 1 per μm at 1.36 eV, and at 1.64 eV all of them do, a spread of 0.27 eV. The first polarisation lies along b and the last perpendicular to the bc plane, 90° apart.", "Up to 8 eV, the mean ε₂, smoothed, has 5 peaks, of which the lowest in energy and the most prominent are 7.1 at 2.0 eV, 10 at 3.2 eV, 8.7 at 4.7 eV and 7.6 at 7.5 eV.", "Light of 589 nm lies above the direct gap, so the index there is the real part of a complex one, which we haven't tested and which can change fast with the wavelength. The mean index doesn't rise from 656 nm to 486, where it is 3.93 and 3.50, so it has no Abbe number.", "Sunlight (AM1.5G) offers 36.2 mA/cm² above the band gap of 1.28 eV, of which a film 500 nm thick on a mirror, with no reflection at its front, absorbs 33.1 by direct transitions. With only the radiative loss of a perfect absorber with that gap, a film's efficiency would be 30.0%.", "The remaining notes are on the crystal's structure and ground state.", "Learned potentials relaxed some other structures of this formula and put them higher, and DFT didn't calculate them, so one may still be lower.", "At its size, the gap in r²SCAN is typically 20 to 40% too narrow, by our tests, and can be under half the real one."]}, "run_times": {"this_property": ["HSE06 single point with band energies (8 atoms, 100 k-points, bands at 4 k-points): 28 s on 16 vCPUs (AMD EPYC).", "r²SCAN single point with independent-particle optics, 2 runs (8 atoms, 96 k-points): 14 s (1 k-point for the optics, 13 empty bands) and 4.7 min (35 empty bands) on 4 vCPUs (AMD EPYC).", "Together these used 27 vCPU-minutes."]}}